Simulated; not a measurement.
{"formula": "Na3Li3Cr2F12", "space_group": "Ia-3d", "property": "band gap", "method": {"name": "HSE06, without phonons or spin–orbit coupling", "program": "dft", "known_error": "In our tests on 44 magnetic insulators of 3d metals, HSE06 missed the measured gap, mostly an edge of absorption, by 0.7 eV on average, and was usually too wide."}, "notes": ["Excitations within a partly filled d shell can absorb light far below this gap.", "The remaining notes are on the crystal's structure and ground state.", "r²SCAN+U can choose the wrong magnetic order, or give one to a crystal that really has none."], "caution": "The crystal's structure or ground state is in some doubt; see the notes after the results.", "structure": {"cell": {"a": 12.245}, "sites": [["Na", "24c", 0.125, 0, 0.25], ["Li", "24d", 0.375, 0, 0.25], ["Cr", "16a", 0, 0, 0], ["F", "96h", 0.03, 0.0496, 0.6453]], "relaxed_in": "r²SCAN+U (U = 1 eV on Cr)", "starting_structure": "a calculated one from the Materials Project"}, "values": {"band_gap_eV": 6.02, "gap_type": "direct", "valence_top_at": "Γ", "conduction_bottom_at": "Γ", "least_direct_gap_eV": 6.02, "sizes_of_the_largest_moments_within_atomic_spheres_μB": {"Cr": 2.44}}, "ground_state": {"method": "r²SCAN+U", "program": "dft", "energy_above_hull_meV_per_atom": 0, "band_gap_eV": 4.24, "magnetic_order": "ferromagnetic", "kind_of_order_is_decided_in_this_method": false}, "notes_on_the_results": {"notes": ["Both edges belong to the majority spin.", "The remaining notes are on the crystal's structure and ground state.", "The magnetic order is undecided, since the lowest states are too close to rank with confidence.", "The gap depends on the order: in r²SCAN+U and on the same k-points, another state, with opposed spins and no net moment, has a gap that is 0.12 eV wider."]}, "run_times": {"this_property": ["HSE06 single point (80 atoms, 2×2×2 k-mesh, spin-polarised): 36 s on 32 vCPUs (AMD EPYC)."]}}